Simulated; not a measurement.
{"formula": "MnTa2O6", "space_group": "P4_2/mnm", "property": "lattice thermal conductivity", "of": {"temperature_K": 600}, "method": {"name": "the phonons' Boltzmann equation with three-phonon, four-phonon and isotope scattering but none by spins, and wave-like tunnelling between branches, on forces from r²SCAN+U", "program": "The DFT code, phono3py 4.13 and FourPhonon 1.3, with our own scripts for the force constants", "known_error": "In our test of r²SCAN near 300 K on 7 crystals with such strongly damped phonons, it was typically a factor of 1.4 from the measured value, and mostly too low. None of those was a metal or a magnet, or held hydrogen."}, "notes": ["The crystal is taken as perfectly ordered, and any mixing of its elements on one kind of site, as in a solid solution, would usually lower the conductivity, and greatly if their masses differ widely.", "The conductivity is a mean over directions, for the perfect lattice as it is at 0 K, whether or not that survives to this temperature.", "The force constants were fitted to the forces in 34 randomly displaced supercells, with Born charges found by perturbation theory with PBEsol+U, on the crystal as relaxed in that, with a U of 3.9 eV on Mn.", "The strongest bonds set the cubic forces' share, which says little of a loosely held atom.", "The carriers' medians are weighted by the heat that each mode carries, and that of the free path needn't be the product of the other two. These medians follow whichever modes still carry the heat, so more scattering can raise them.", "Branches are counted from the lowest at each wavevector.", "The phonons' mesh has 405 wavevectors, and a listed mode's share of the heat is that of all its equivalent wavevectors together. The modes nearest Γ also stand for the longer waves that the mesh misses, so their shares, and those of the lowest frequencies, depend on the mesh. The four-phonon rates are sampled at random, so the lifetime and share of a mode that is scattered mostly that way can be far off.", "Tunnelling between branches is in the conductivity, and is left out of the shares of the heat and of the medians.", "The heat capacity and the diffusivity too are the vibrations' alone.", "Wavevectors q are in the reciprocal axes of the conventional cell.", "The values leave out spin–orbit coupling.", "The remaining notes are on the crystal's structure and ground state.", "In our tests on oxides of divalent Mn or Ni, the gap in r²SCAN with a U was mostly too narrow, by up to 1.8 eV.", "r²SCAN+U can choose the wrong magnetic order, or give one to a crystal that really has none."], "caution": "Some of these results are doubtful; see the notes after them.", "structure": {"cell": {"a": 4.78, "c": 9.317}, "sites": [["Mn", "2a", 0, 0, 0], ["Ta", "4e", 0, 0, 0.3324], ["O", "4f", 0.3151, 0.3151, 0], ["O", "8j", 0.293, 0.293, 0.3182]], "relaxed_in": "r²SCAN+U (U = 1.7 eV on Mn)", "starting_structure": "a calculated one from the Materials Project"}, "values": {"conductivity_W_per_m_K": 3.4, "conductivity_by_axis_W_per_m_K": {"a": 3.5, "b": 3.5, "c": 3.3}, "isotopically_pure_conductivity_W_per_m_K": 3.4, "conductivity_in_100_nm_grains_W_per_m_K": 2.9, "conductivity_by_axis_within_one_100_nm_grain_W_per_m_K": {"a": 3.0, "b": 3.0, "c": 2.7}, "frequency_below_which_heat_is_carried_in_100_nm_grains_cm-1": {"50%": 83, "90%": 296}, "percent_of_heat_by_the_lowest_three_branches_in_100_nm_grains": 40, "lattice_thermal_diffusivity_mm2_per_s": 1.1, "isochoric_heat_capacity_MJ_per_m3_K": 3.24, "heat_carriers": {"median_free_path_nm": 8.1, "median_speed_km_per_s": 2.8, "median_lifetime_ps": 2.7, "percent_of_heat_capacity_that_carries_half_the_heat": 0.95}, "frequency_below_which_heat_is_carried_cm-1": {"50%": 69, "90%": 264}, "percent_of_heat_by_frequency_cm-1": {"0 to 50": 35, "50 to 100": 34, "100 to 150": 11, "150 to 200": 6, "200 to 250": 4, "250 to 300": 3, "300 to 350": 1, "350 to 400": 1, "400 to 450": 2, "over 450": 4}, "percent_of_heat_by_branch": {"1": 21, "2": 12, "3": 15, "4": 8, "5": 13, "6": 2, "7 to 54": 29}, "modes_that_carry_the_most_heat": [{"branch": 1, "at": "q = (1/9, 0, 0)", "equivalent_wavevectors": 4, "frequency_cm-1": 24, "speed_km_per_s": 3.0, "lifetime_ps": 52, "percent_of_heat": 6.6}, {"branch": 1, "at": "q = (1/9, 0, 1/5)", "equivalent_wavevectors": 8, "frequency_cm-1": 34, "speed_km_per_s": 3.0, "lifetime_ps": 21, "percent_of_heat": 4.5}, {"branch": 5, "at": "q = (1/9, 0, 1/5)", "equivalent_wavevectors": 8, "frequency_cm-1": 65, "speed_km_per_s": 5.8, "lifetime_ps": 4.7, "percent_of_heat": 3.7}, {"branch": 2, "at": "q = (0, 0, 1/5)", "equivalent_wavevectors": 2, "frequency_cm-1": 22, "speed_km_per_s": 2.8, "lifetime_ps": 57, "percent_of_heat": 2.9}, {"branch": 1, "at": "q = (0, 0, 1/5)", "equivalent_wavevectors": 2, "frequency_cm-1": 22, "speed_km_per_s": 2.8, "lifetime_ps": 57, "percent_of_heat": 2.9}, {"branch": 5, "at": "q = (0, 0, 1/5)", "equivalent_wavevectors": 2, "frequency_cm-1": 50, "speed_km_per_s": 6.8, "lifetime_ps": 9.8, "percent_of_heat": 2.9}, {"branch": 3, "at": "q = (2/9, 1/9, 0)", "equivalent_wavevectors": 8, "frequency_cm-1": 51, "speed_km_per_s": 4.9, "lifetime_ps": 5.1, "percent_of_heat": 2.3}, {"branch": 2, "at": "q = (1/9, 0, 0)", "equivalent_wavevectors": 4, "frequency_cm-1": 36, "speed_km_per_s": 4.6, "lifetime_ps": 7.4, "percent_of_heat": 2.2}], "heat_capacity_weighted_anharmonic_linewidth_percent_of_frequency": 7.2, "cubic_forces_at_classical_thermal_displacements_percent_of_harmonic": 20, "four_phonon_percent_of_heat_carrying_phonons_scattering": 20, "tunnelling_percent_of_conductivity": 25}, "ground_state": {"method": "r²SCAN+U", "program": "dft", "energy_above_hull_meV_per_atom": 10, "magnetic_order": "antiferromagnetic"}, "notes_on_the_results": {"notes": ["The forces are those of the antiferromagnetic state that was calculated, at 0 K. Its spins then have less symmetry than the crystal, so the fit averages the force constants over their domains, and misses the harmonic forces by 0.6%. Heat that the spins carry is left out, and so is their scattering of phonons. That scattering would lower the lattice's part, above all where the spins are disordered. In our test at 300 K, MnF₂, MnO and MnTe, and NiO and Fe₂O₃ with a U, came out at 0.7 to 1.4 times their measured conductivities, but Cr₂O₃ at 3.4 times.", "The conductivity would be 22% higher without four-phonon scattering, and unchanged in the relaxation-time approximation.", "Our own correction for the longest sound waves, which phono3py's mesh samples poorly, gives 11% of the conductivity.", "The grains' walls are taken to scatter every phonon. The conductivity in grains includes 0.85 W/(m K) of tunnelling, which was calculated again with the walls' scattering added to the modes' widths. The values by axis within one grain include tunnelling.", "Tunnelling isn't calculated again for the mean values without four-phonon scattering and with one isotope of each element, but is held at 0.85 W/(m K).", "By the fitted force constants, the lowest optical mode at Γ is 45 cm⁻¹, moving the atoms mostly perpendicular to c, with 99% of its kinetic energy on Ta; and the lowest mode of the waves that double the cell, at Z, is 40 cm⁻¹, moving the atoms mostly perpendicular to c, with 87% of its kinetic energy on Ta. Under 40 cm⁻¹ the fit can be off by tens of cm⁻¹, and can hide a weak instability. A mode can be low because its atoms are heavy, so these shares needn't show which atom is held most loosely.", "At 600 K its phonons are strongly damped. Heat then also shifts their frequencies, which is left out, and can change the value by a third or more.", "A separate calculation of its harmonic spectrum, by frozen waves, found no imaginary mode at its own wavevectors.", "The remaining notes are on the crystal's structure and ground state.", "The crystal lies 10 meV per atom above another structure of this formula, a measured one (COD 8103683) in space group Pbcn."]}, "run_times": {"this_property": ["Drawing of randomly displaced supercells: 3 s on 4 vCPUs (Intel Xeon).", "r²SCAN+U single point, 14 runs (spin-polarised): from 20 s (108 atoms, 3 k-points) to 92 s (180 atoms, 4 k-points) on 16 vCPUs, summing to 11 min.", "r²SCAN+U single point, 6 runs (spin-polarised): from 4 s (108 atoms, 4 k-points) to 5 s (180 atoms, 4 k-points) on one H100 GPU, summing to 25 s.", "r²SCAN+U single point, 18 runs (spin-polarised): from 51 s (180 atoms, 1 k-point) to 6.1 min (108 atoms, 2×2×2 k-mesh) on 4 vCPUs, summing to 47 min.", "PBEsol+U single point, 2 runs (36 atoms, spin-polarised): 28 s (24 k-points) and 87 s (90 k-points) on 4 vCPUs (Intel Xeon).", "PBEsol+U relaxation (36 atoms, 24 k-points, spin-polarised, 5 steps): 63 s on 4 vCPUs (Intel Xeon Platinum 8488C).", "PBEsol+U single point with band energies, 2 runs (36 atoms, 90 k-points, spin-polarised): 1.8 min (bands at 4 k-points) and 3.7 min (bands at 59 k-points) on 4 vCPUs (Intel Xeon).", "PBEsol+U DFPT permittivity and Born charges with their ground state (36 atoms, 32 k-points, 32-point k-mesh for the field's response in a reduced basis, spin-polarised): 8.6 min on 16 vCPUs (AMD EPYC).", "phono3py and FourPhonon, phonon Boltzmann transport with three-phonon scattering and randomly sampled four-phonon processes, after a fit of force constants to given forces (18 atoms, 405 three-phonon q-points): 2.8 min on 16 vCPUs (Intel Xeon).", "Together these used 9.6 vCPU-hours and 25 s of an H100."]}}